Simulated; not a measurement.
{"material": "amorphous Be₀.₉Lu₀.₁O₀.₆₄N₀.₂₇ on GaN", "family": "amorphous insulators on GaN and silicon carbide", "design": {"channel": "GaN", "host": "Be", "guest": "Lu", "share": 0.1, "nitrogen": 0.3}, "what": "one cell of amorphous Be₀.₉Lu₀.₁O₀.₆₄N₀.₂₇", "formula": "Be72Lu8N22O51", "method": "Quenched from the melt with the learned potential PET-MAD, which also gave the vibrations, and relaxed with its cell in r²SCAN (our DFT code). The gap with vibrations is from one snapshot, so its difference from the gap at rest is noisy. A gap is at Γ. It passes over one filled level for every 20 anions, and up to as many empty ones that are spread over fewer than ten atoms. The optical permittivity is from r²SCAN in VASP.", "check_against_measurements": {"summary": "Barriers for holes were compared with 18 photoemission values from three groups, mostly of simple oxides on GaN. A change of insulator within one group's values was 0.63 eV off, against 1.03 eV for predicting no change, but among the metal oxides alone it was hardly better than predicting no change. Barriers for electrons failed the same check (1.6 eV off, no better than no change), and oxynitrides, the interface's own dipole and the other properties are unchecked.", "properties": {"barrier for holes": {"bar": "missed, with an error in a change of 0.63 eV, where 0.5 was allowed and predicting no change gives 1.03", "least_change_taken_as_resolved": "0.65 eV"}}, "failed": {"barrier for electrons": "an error in a change of 1.63 eV, against a bar of 0.50 and 1.60 for predicting no change"}}, "known_limit": "Against 12 measured cases on GaN and SiC, ten of this method's conduction edges were within about 0.8 eV, as often high as low. MgO's was about 3 eV too low, and that of an oxide of Al and Ti 1.5 eV too high. So a change in the barrier for electrons between insulators was no better than predicting none.", "caveats": ["By our own rule, a cell is partly crystallised if its cations' strongest Bragg peak is over half a perfect crystal's. Glassy ones have 0.15 to 0.4 of it, and some lie between.", "The hybrid's gaps of these glasses can miss those of real films by about 2 eV either way. Silica's is 9.9 eV against a measured 8.9 (Afanas'ev and Stesmans, 2000), and MgO's barriers on GaN are 2.3 eV for holes and 0.1 for electrons, against a measured 1.2 and 2.8 (Supardan and colleagues, 2019)."], "quench_ps": 15.3, "partly_crystallised": false, "density_g_cm3": 3.775, "optical_permittivity_zz": 3.366, "gap_ev": {"r2scan": 4.171, "hse06": 5.087, "dielectric_dependent_pbe0": 6.22, "dielectric_dependent_pbe0_with_vibrations": 5.734}, "cations": {"Be": {"anions_around": 3.389, "median_bond_angstrom": 1.629}, "Lu": {"anions_around": 6.625, "median_bond_angstrom": 2.326}}, "largest_force_left_ev_angstrom": 0.044, "structure_from_learned_potential": {"lattice_angstrom": [[11.186, 0.0, 0.0], [0.0, 11.186, 0.0], [0.0, 0.0, 11.186]], "sites_fractional": [["N", 0.9126, 0.5497, 0.2705], ["Be", 0.0412, 0.9182, 0.4112], ["O", 0.8793, 0.3951, 0.4629], ["Lu", 0.3197, 0.5154, 0.2405], ["O", 0.2728, 0.6872, 0.3747], ["Be", 0.6339, 0.3091, 0.482], ["Be", 0.9839, 0.2877, 0.7607], ["O", 0.3476, 0.9428, 0.9806], ["O", 0.5434, 0.3445, 0.382], ["N", 0.0521, 0.6234, 0.7131], ["Be", 0.8284, 0.877, 0.4304], ["O", 0.1968, 0.4888, 0.9509], ["Be", 0.6018, 0.0311, 0.1055], ["N", 0.5826, 0.0264, 0.4143], ["O", 0.7102, 0.8571, 0.5398], ["O", 0.5558, 0.7641, 0.4066], ["Be", 0.0005, 0.9533, 0.9445], ["O", 0.6592, 0.2332, 0.7816], ["Be", 0.7263, 0.5868, 0.8595], ["Be", 0.603, 0.8876, 0.4463], ["Be", 0.3858, 0.8404, 0.186], ["O", 0.9634, 0.171, 0.4443], ["Be", 0.2333, 0.1411, 0.9006], ["Be", 0.9832, 0.613, 0.5854], ["Be", 0.9161, 0.5214, 0.7344], ["Be", 0.1972, 0.7504, 0.273], ["Be", 0.6385, 0.2627, 0.2784], ["O", 0.1621, 0.1038, 0.488], ["Be", 0.5914, 0.4669, 0.3205], ["O", 0.4792, 0.3653, 0.7183], ["Be", 0.5946, 0.4704, 0.6885], ["Be", 0.3423, 0.6863, 0.8708], ["Be", 0.5271, 0.6754, 0.7849], ["Be", 0.8306, 0.4892, 0.3743], ["O", 0.6944, 0.9431, 0.7804], ["O", 0.6362, 0.3847, 0.1969], ["N", 0.9826, 0.1471, 0.6799], ["Be", 0.2674, 0.3642, 0.5397], ["Be", 0.5537, 0.5421, 0.9131], ["O", 0.768, 0.0722, 0.598], ["N", 0.6771, 0.9095, 0.0875], ["Be", 0.3767, 0.8217, 0.6737], ["Be", 0.0845, 0.0732, 0.7512], ["Be", 0.385, 0.2517, 0.7118], ["Lu", 0.0751, 0.418, 0.3805], ["O", 0.1377, 0.4985, 0.2187], ["Lu", 0.3837, 0.5806, 0.5057], ["N", 0.2149, 0.7375, 0.9265], ["N", 0.493, 0.7348, 0.1563], ["Be", 0.1478, 0.6115, 0.9745], ["Be", 0.72, 0.9476, 0.6429], ["O", 0.7769, 0.9437, 0.3105], ["Be", 0.1517, 0.3999, 0.6722], ["O", 0.5683, 0.1976, 0.5584], ["Be", 0.8503, 0.3132, 0.9884], ["Be", 0.4981, 0.0723, 0.287], ["O", 0.143, 0.2129, 0.2793], ["Be", 0.1701, 0.9828, 0.5577], ["Be", 0.4072, 0.3107, 0.3848], ["Be", 0.1969, 0.6028, 0.6643], ["O", 0.6739, 0.3911, 0.5965], ["O", 0.1188, 0.3342, 0.5527], ["O", 0.4189, 0.9571, 0.6683], ["N", 0.305, 0.413, 0.4058], ["Be", 0.2867, 0.1614, 0.4829], ["Be", 0.2226, 0.7559, 0.4888], ["N", 0.2799, 0.7224, 0.6192], ["O", 0.8392, 0.7604, 0.1607], ["Be", 0.8247, 0.4199, 0.5936], ["O", 0.3242, 0.1493, 0.1305], ["N", 0.2741, 0.4781, 0.6503], ["Be", 0.6249, 0.1962, 0.0538], ["Be", 0.0565, 0.2021, 0.5573], ["Be", 0.568, 0.6683, 0.0497], ["O", 0.6524, 0.4707, 0.8262], ["Be", 0.676, 0.1181, 0.4999], ["Be", 0.0644, 0.7722, 0.9748], ["Be", 0.2947, 0.2751, 0.0767], ["Be", 0.5169, 0.6925, 0.2952], ["Lu", 0.6972, 0.6643, 0.517], ["Be", 0.4739, 0.19, 0.9207], ["O", 0.1486, 0.8679, 0.4825], ["N", 0.6292, 0.6864, 0.9011], ["O", 0.4298, 0.7745, 0.7964], ["O", 0.4871, 0.5624, 0.3287], ["Be", 0.3341, 0.4796, 0.9748], ["N", 0.2468, 0.8377, 0.1729], ["Be", 0.0408, 0.5885, 0.1866], ["O", 0.326, 0.2369, 0.5903], ["Be", 0.0243, 0.2233, 0.2039], ["O", 0.8654, 0.594, 0.857], ["O", 0.9335, 0.3138, 0.2594], ["O", 0.553, 0.3068, 0.9759], ["N", 0.5323, 0.087, 0.9938], ["Be", 0.8317, 0.6729, 0.2685], ["Be", 0.2789, 0.1654, 0.2605], ["O", 0.7306, 0.2275, 0.4026], ["Be", 0.9635, 0.6892, 0.813], ["Be", 0.703, 0.4568, 0.0993], ["N", 0.02, 0.6419, 0.0439], ["N", 0.3694, 0.3994, 0.0923], ["Lu", 0.4956, 0.9584, 0.8506], ["Lu", 0.8125, 0.1241, 0.7934], ["N", 0.8398, 0.4443, 0.0527], ["O", 0.5523, 0.6034, 0.6517], ["N", 0.4125, 0.5532, 0.8701], ["O", 0.9345, 0.9429, 0.495], ["Be", 0.8647, 0.1161, 0.0423], ["Be", 0.9115, 0.5569, 0.9942], ["N", 0.1883, 0.992, 0.6967], ["O", 0.7625, 0.2077, 0.0174], ["Be", 0.489, 0.1203, 0.469], ["O", 0.9427, 0.256, 0.8988], ["O", 0.9868, 0.1535, 0.0955], ["Be", 0.9798, 0.7635, 0.1398], ["Be", 0.1244, 0.9211, 0.1849], ["Be", 0.771, 0.878, 0.1902], ["O", 0.8726, 0.0146, 0.9488], ["N", 0.3817, 0.1599, 0.3713], ["O", 0.1142, 0.3404, 0.7835], ["Be", 0.514, 0.3973, 0.0839], ["N", 0.3636, 0.153, 0.8209], ["Be", 0.5989, 0.2785, 0.6674], ["O", 0.1867, 0.2543, 0.9822], ["Be", 0.3188, 0.044, 0.7173], ["Be", 0.1564, 0.3687, 0.9067], ["Be", 0.9818, 0.6607, 0.3693], ["N", 0.9772, 0.8223, 0.8603], ["Be", 0.8706, 0.2669, 0.3946], ["O", 0.8458, 0.5767, 0.6129], ["Be", 0.8972, 0.4292, 0.187], ["Be", 0.9094, 0.0736, 0.5528], ["Be", 0.686, 0.0501, 0.3085], ["O", 0.4644, 0.9608, 0.1925], ["O", 0.0705, 0.9879, 0.2955], ["O", 0.0563, 0.7286, 0.2642], ["O", 0.7025, 0.5349, 0.3769], ["Lu", 0.1407, 0.8135, 0.7478], ["Lu", 0.7712, 0.8419, 0.9304], ["Be", 0.6256, 0.3366, 0.8621], ["N", 0.618, 0.1376, 0.2075], ["O", 0.0519, 0.598, 0.4702], ["Be", 0.4027, 0.0417, 0.0709], ["O", 0.1019, 0.0713, 0.8967], ["Be", 0.0816, 0.1125, 0.3663], ["Be", 0.3821, 0.472, 0.7499], ["O", 0.5861, 0.5251, 0.0508], ["O", 0.8525, 0.7337, 0.3964], ["Be", 0.5619, 0.8573, 0.1463], ["Be", 0.0495, 0.1841, 0.9733], ["O", 0.897, 0.3877, 0.7096], ["O", 0.04, 0.8825, 0.0719], ["Be", 0.265, 0.8413, 0.0246]]}, "structure_after_r2scan": {"lattice_angstrom": [[11.163, -0.113, 0.139], [-0.113, 11.239, -0.166], [0.139, -0.166, 11.128]], "sites_fractional": [["N", 0.9086, 0.5506, 0.2726], ["Be", 0.0405, 0.9164, 0.4089], ["O", 0.8797, 0.3973, 0.4647], ["Lu", 0.3192, 0.5141, 0.2398], ["O", 0.274, 0.6877, 0.3689], ["Be", 0.6327, 0.308, 0.483], ["Be", 0.9858, 0.2887, 0.7615], ["O", 0.3498, 0.94, 0.9778], ["O", 0.5425, 0.3456, 0.3876], ["N", 0.0532, 0.6191, 0.7142], ["Be", 0.8249, 0.8801, 0.4281], ["O", 0.1995, 0.4895, 0.9537], ["Be", 0.604, 0.0312, 0.1015], ["N", 0.5784, 0.0241, 0.412], ["O", 0.7052, 0.862, 0.5369], ["O", 0.5451, 0.7591, 0.4186], ["Be", 0.0006, 0.952, 0.9464], ["O", 0.6557, 0.2311, 0.7825], ["Be", 0.7281, 0.5857, 0.8594], ["Be", 0.5944, 0.8868, 0.4499], ["Be", 0.385, 0.8416, 0.1882], ["O", 0.9613, 0.1739, 0.4441], ["Be", 0.2346, 0.142, 0.8981], ["Be", 0.9824, 0.6123, 0.5883], ["Be", 0.9183, 0.5198, 0.7371], ["Be", 0.1955, 0.7514, 0.273], ["Be", 0.6404, 0.263, 0.2782], ["O", 0.1585, 0.1048, 0.4869], ["Be", 0.5918, 0.466, 0.3239], ["O", 0.4769, 0.3652, 0.7188], ["Be", 0.5935, 0.4665, 0.6898], ["Be", 0.3423, 0.6864, 0.8701], ["Be", 0.5234, 0.6672, 0.7887], ["Be", 0.8292, 0.4894, 0.3795], ["O", 0.6985, 0.9436, 0.7775], ["O", 0.6374, 0.3849, 0.1995], ["N", 0.983, 0.1469, 0.6796], ["Be", 0.2677, 0.367, 0.5393], ["Be", 0.556, 0.5427, 0.9158], ["O", 0.7651, 0.0778, 0.5954], ["N", 0.6789, 0.9097, 0.0867], ["Be", 0.381, 0.8172, 0.6696], ["Be", 0.0846, 0.0745, 0.7483], ["Be", 0.3833, 0.2516, 0.7095], ["Lu", 0.0761, 0.419, 0.3821], ["O", 0.1362, 0.5027, 0.219], ["Lu", 0.388, 0.5848, 0.5026], ["N", 0.215, 0.737, 0.9257], ["N", 0.4931, 0.7371, 0.1611], ["Be", 0.1493, 0.6114, 0.9766], ["Be", 0.7197, 0.9536, 0.6392], ["O", 0.777, 0.9449, 0.3091], ["Be", 0.1526, 0.404, 0.6743], ["O", 0.5639, 0.1963, 0.5586], ["Be", 0.8538, 0.3112, 0.9917], ["Be", 0.4969, 0.0725, 0.2848], ["O", 0.1422, 0.2122, 0.2785], ["Be", 0.169, 0.9837, 0.5529], ["Be", 0.4069, 0.3101, 0.385], ["Be", 0.1979, 0.6039, 0.6627], ["O", 0.6755, 0.3861, 0.6], ["O", 0.1178, 0.3373, 0.5537], ["O", 0.4214, 0.9519, 0.6672], ["N", 0.3039, 0.4123, 0.4032], ["Be", 0.2834, 0.1642, 0.4809], ["Be", 0.222, 0.7562, 0.4849], ["N", 0.2788, 0.7243, 0.6147], ["O", 0.8361, 0.7573, 0.1617], ["Be", 0.8234, 0.4184, 0.5971], ["O", 0.323, 0.1498, 0.1246], ["N", 0.2767, 0.4819, 0.6493], ["Be", 0.6257, 0.196, 0.0543], ["Be", 0.0566, 0.2042, 0.5572], ["Be", 0.5707, 0.6693, 0.0542], ["O", 0.6528, 0.4693, 0.8271], ["Be", 0.6731, 0.1183, 0.4984], ["Be", 0.0666, 0.7711, 0.9755], ["Be", 0.2944, 0.2746, 0.0735], ["Be", 0.5134, 0.6929, 0.2985], ["Lu", 0.6984, 0.6677, 0.5238], ["Be", 0.4807, 0.188, 0.9161], ["O", 0.1487, 0.8677, 0.4762], ["N", 0.6302, 0.6849, 0.9017], ["O", 0.4314, 0.7705, 0.792], ["O", 0.4899, 0.5606, 0.3235], ["Be", 0.3364, 0.4803, 0.974], ["N", 0.2462, 0.8386, 0.173], ["Be", 0.0393, 0.5897, 0.1882], ["O", 0.3231, 0.2423, 0.5879], ["Be", 0.0247, 0.2232, 0.204], ["O", 0.8669, 0.5918, 0.8617], ["O", 0.9354, 0.3158, 0.2596], ["O", 0.5589, 0.3063, 0.9798], ["N", 0.5358, 0.0862, 0.9904], ["Be", 0.831, 0.6734, 0.2694], ["Be", 0.2783, 0.165, 0.2571], ["O", 0.7294, 0.2282, 0.402], ["Be", 0.9669, 0.686, 0.8163], ["Be", 0.7045, 0.4566, 0.1013], ["N", 0.021, 0.642, 0.0455], ["N", 0.3703, 0.3989, 0.0873], ["Lu", 0.4981, 0.9547, 0.8465], ["Lu", 0.8114, 0.1252, 0.797], ["N", 0.8416, 0.4421, 0.0543], ["O", 0.552, 0.5971, 0.6533], ["N", 0.416, 0.5562, 0.8706], ["O", 0.9325, 0.9456, 0.4935], ["Be", 0.8625, 0.1139, 0.0432], ["Be", 0.9121, 0.5555, 0.9966], ["N", 0.1893, 0.9938, 0.6919], ["O", 0.7639, 0.2048, 0.0143], ["Be", 0.4849, 0.1194, 0.4673], ["O", 0.9467, 0.2558, 0.9], ["O", 0.9847, 0.1529, 0.095], ["Be", 0.9781, 0.7626, 0.1403], ["Be", 0.124, 0.9198, 0.1849], ["Be", 0.771, 0.8766, 0.1887], ["O", 0.8739, 0.013, 0.947], ["N", 0.3807, 0.1581, 0.3677], ["O", 0.1159, 0.3431, 0.7847], ["Be", 0.5151, 0.3987, 0.084], ["N", 0.3663, 0.1527, 0.8186], ["Be", 0.5983, 0.2761, 0.6693], ["O", 0.1856, 0.2555, 0.9814], ["Be", 0.3223, 0.0405, 0.7161], ["Be", 0.1566, 0.3688, 0.9093], ["Be", 0.9787, 0.6616, 0.371], ["N", 0.9787, 0.8199, 0.863], ["Be", 0.87, 0.2682, 0.3953], ["O", 0.844, 0.5779, 0.6195], ["Be", 0.897, 0.4288, 0.1888], ["Be", 0.9078, 0.0771, 0.5504], ["Be", 0.6843, 0.0481, 0.3057], ["O", 0.4627, 0.9635, 0.1878], ["O", 0.0688, 0.988, 0.2951], ["O", 0.0537, 0.7304, 0.2657], ["O", 0.7008, 0.5321, 0.3889], ["Lu", 0.1447, 0.816, 0.7494], ["Lu", 0.772, 0.8419, 0.9244], ["Be", 0.6319, 0.3371, 0.8657], ["N", 0.6199, 0.1375, 0.2068], ["O", 0.0495, 0.6023, 0.4698], ["Be", 0.404, 0.0415, 0.0675], ["O", 0.1026, 0.07, 0.8947], ["Be", 0.0791, 0.113, 0.3656], ["Be", 0.3832, 0.4737, 0.7479], ["O", 0.5896, 0.5266, 0.0542], ["O", 0.8499, 0.7358, 0.3985], ["Be", 0.5612, 0.8603, 0.1465], ["Be", 0.0491, 0.1833, 0.9719], ["O", 0.8977, 0.3863, 0.7108], ["O", 0.0398, 0.8821, 0.0731], ["Be", 0.2663, 0.8409, 0.0249]]}, "run_times": ["r²SCAN and HSE06 on the channel's crystal in our DFT code (4 atoms): 11 s on 16 vCPUs (Intel Xeon).", "melt, quench and vibrations of the glass with PET-MAD, 6 runs (153 atoms): 3,536 to 4,282 s each on 4 vCPUs (AMD EPYC).", "r²SCAN relaxation of the glass in our DFT code, 6 runs (153 atoms): 124 to 313 s each on 16 vCPUs (AMD EPYC, Intel Xeon).", "levels of the glass in our DFT code, once with HSE06 and twice with dielectric-dependent PBE0, 6 runs (153 atoms): 223 to 587 s each on 16 vCPUs (AMD EPYC).", "melt and quench of the insulator on the channel with PET-MAD, 10 runs (329 atoms): 925 to 2,318 s each on 16 vCPUs (AMD EPYC, Intel Xeon).", "r²SCAN relaxation of the stack in our DFT code, 10 runs (419 atoms): 372 to 817 s each on 16 vCPUs (AMD EPYC)."]}